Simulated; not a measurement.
{"material": "YS on 6H-SiC(0001)", "family": "contacts to silicon carbide", "design": {"semiconductor": "6H-SiC", "face": "(0001)", "contact": "YS"}, "name": "YS on 6H-SiC(0001)", "semiconductor": "6H-SiC", "semiconductor_face": "(0001)", "contact": "YS", "contact_structure": "relaxed from COD 1539528", "contact_space_group": "Fm-3m", "spin": "none, so any magnetic order is left out", "terminating_element": null, "segregated_element": null, "method": "Periodic cells of alternating semiconductor and contact, each with two interfaces and its own orientation of the contact, which takes the strain. The learned potential PET-MAD chose each cell's endings and arrangement. Our DFT code then relaxed all but the semiconductor's middle in r²SCAN (PAW, 480 eV). A barrier joins r²SCAN's Fermi level to the bulk's HSE06 band edges through the electrostatic potential in that middle, with spin–orbit coupling in the valence edge. It is the named face's, and the interface energy is the mean of that face's and the opposite one's. The interface energy is against the bulk semiconductor and the strained contact, whose strain energy is the learned potential's, at the chemical potentials given, which are in the middle of any range that is left free, and against the pure element for any added atoms. That with no reservoir has each cell at the potentials that favour it least, of those that the two crystals allow. A relaxation has settled once its forces are under 0.12 eV/Å and the next step promises under 0.03 eV, or once they are under 0.35 eV/Å and two steps have gained under 0.03 eV.", "check_against_measurements": {"summary": "This method failed its comparison with measurements on such contacts. Against 8 published barriers of cleanly laid or reacted contacts on bare 6H-SiC, it was 0.39 eV off (root mean square), and 0.18 eV too high on average. Seven more, on oxygen-covered 3C-SiC, were 0.71 eV too low. Over all 15, the difference between two contacts was 0.51 eV off, which is worse than the 0.41 eV of predicting none, and had the right sign in only 12 of 23 pairs that differ by 0.2 eV or more. Most compounds, and interface energies, are unchecked. The calculated gaps are 0.11 to 0.14 eV under the measured ones in Hara's thesis (Kyoto University). So these values are this method's, and aren't known to be a real contact's.", "properties": {}}, "notes": ["on this polar face the barrier is rough, as the potential's slope in the semiconductor's middle is followed in a straight line to the face", "every interface is clean and at 0 K; the search lets the outer 3 to 4 Å of each crystal mix, which for a reactive metal can take up most or all of the contact, as that may be only 11 Å thick", "the search is short and can miss the lowest arrangement, and the barriers have no image lowering or band bending", "the k-mesh is shifted to leave out the zone's centre, so states at a band's very edge aren't sampled; a negative barrier means that the Fermi level lies in the band, and its size is rough", "VASP supplied the band edges' small steps from the k-mesh to the true extrema, and the spin–orbit shift", "the search could add or remove outer atoms, so the element that meets the contact needn't be the one that usually ends this face"], "electron_barrier_eV": 0.95, "hole_barrier_eV": 1.96, "hse06_band_gap_eV": 2.91, "interface_energy_J_per_m2": 1.59, "interface_energy_with_no_reservoir_J_per_m2": 1.75, "values_are": "means over the cells", "cells_without_a_result": 0, "barrier_standard_error_eV": 0.24, "barrier_standard_error_is": "from these cells' scatter", "chemical_potentials_against_the_elements_eV": {"Si": -0.36, "C": -0.36, "Y": -2.28, "S": -2.28}, "cells": [{"contact_face": "(100)", "contact_strains_percent": [0.2, -3.6], "area_angstrom2": 73.8, "formula": "C81S25Si81Y25", "electron_barrier_eV": 1.19, "hole_barrier_eV": 1.72, "interface_energy_J_per_m2": 1.45, "rough_electron_barrier_at_the_opposite_face_eV": 2.69, "k_mesh": [6, 2, 1], "largest_force_eV_per_angstrom": 0.099, "relaxation_settled": true, "thickest_mixed_layer_angstrom": 0.0, "contact_atoms": 50, "contact_atoms_over_3.6_angstrom_from_the_semiconductors": 35, "structure_from_the_learned_potential": {"lattice_angstrom": [[0.0, 5.329, 0.0], [-13.845, -2.664, 0.0], [-5.809, 0.652, 38.343]], "species": ["S", "S", "S", "S", "S", "Y", "Y", "Y", "Y", "Y", "S", "S", "S", "S", "S", "Y", "Y", "Y", "Y", "Y", "C", "C", "C", "C", "C", "C", "C", "C", "C", "Si", "Si", "Si", "Si", "Si", "Si", "Si", "Si", "Si", "C", "C", "C", "C", "C", "C", "C", "C", "C", "Si", "Si", "Si", "Si", "Si", "Si", "Si", "Si", "Si", "C", "C", "C", "C", "C", "C", "C", "C", "C", "Si", "Si", "Si", "Si", "Si", "Si", "Si", "Si", "Si", "C", "C", "C", "C", "C", "C", "C", "C", "C", "Si", "Si", "Si", "Si", "Si", "Si", "Si", "Si", "Si", "C", "C", "C", "C", "C", "C", "C", "C", "C", "Si", "Si", "Si", "Si", "Si", "Si", "Si", "Si", "Si", "C", "C", "C", "C", "C", "C", "C", "C", "C", "Si", "Si", "Si", "Si", "Si", "Si", "Si", "Si", "Si", "C", "C", "C", "C", "C", "C", "C", "C", "C", "Si", "Si", "Si", "Si", "Si", "Si", "Si", "Si", "Si", "C", "C", "C", "C", "C", "C", "C", "C", "C", "Si", "Si", "Si", "Si", "Si", "Si", "Si", "Si", "Si", "C", "C", "C", "C", "C", "C", "C", "C", "C", "Si", "Si", "Si", "Si", "Si", "Si", "Si", "Si", "Si", "Y", "Y", "Y", "Y", "Y", "S", "S", "S", "S", "S", "Y", "Y", "Y", "Y", "Y", "S", "S", "S", "S", "S", "Y", "Y", "Y", "Y", "Y", "S", "S", "S", "S", "S"], "cartesian_positions_angstrom": [[-12.624, -0.311, -16.151], [-4.318, 2.353, -16.157], [-7.085, -0.315, -16.15], [-9.856, 2.35, -16.152], [-1.549, 5.006, -16.148], [-12.624, 2.352, -16.136], [-4.318, -0.313, -16.14], [-9.856, -0.315, -16.125], [-7.086, 2.349, -16.123], [-1.549, 2.341, -16.1], [-12.631, 2.397, -13.427], [-4.309, -0.268, -13.429], [-9.813, -0.316, -13.414], [-7.127, 2.349, -13.412], [-1.545, 2.293, -13.402], [-1.547, 4.936, -12.425], [-9.92, 2.357, -12.388], [-7.022, -0.311, -12.388], [-12.561, -0.211, -12.262], [-4.378, 2.455, -12.262], [-6.125, 3.588, -10.462], [-10.801, 0.925, -10.461], [-0.02, 3.548, -10.445], [-3.062, 3.55, -10.446], [-12.291, -1.713, -10.393], [-4.635, 0.951, -10.392], [-9.206, 3.496, -10.38], [-7.72, 0.83, -10.377], [-1.54, 0.812, -10.34], [-4.602, -0.834, -9.842], [-12.324, 1.83, -9.842], [-10.736, -0.867, -9.823], [-6.19, 1.797, -9.822], [-3.046, 1.756, -9.776], [-0.035, 1.756, -9.774], [-9.222, 1.722, -9.737], [-7.704, -0.943, -9.736], [-1.54, 4.381, -9.708], [-4.61, -0.88, -7.895], [-12.315, 1.784, -7.895], [-10.757, -0.877, -7.884], [-6.167, 1.787, -7.883], [-3.077, 1.779, -7.86], [-0.003, 1.778, -7.859], [-9.239, 1.763, -7.842], [-7.686, -0.902, -7.841], [-1.54, 4.422, -7.825], [-12.302, 0.008, -7.269], [-4.623, 2.673, -7.27], [-6.145, 0.006, -7.262], [-10.78, 2.671, -7.262], [-3.084, -0.001, -7.245], [-13.84, -2.666, -7.244], [-9.23, -0.01, -7.232], [-7.695, 2.653, -7.231], [-1.54, 2.65, -7.221], [-12.306, 0.002, -5.353], [-9.23, -0.003, -5.333], [-10.773, 2.666, -5.35], [-6.151, 0.002, -5.35], [-7.694, 2.661, -5.333], [-3.08, -0.0, -5.341], [-4.618, 2.667, -5.354], [0.001, 0.0, -5.341], [-1.54, 2.66, -5.328], [0.004, 1.776, -4.727], [-10.772, -0.889, -4.729], [-12.306, 1.775, -4.73], [-7.689, -0.888, -4.727], [-9.235, 1.777, -4.727], [-4.617, 4.44, -4.73], [-6.152, 1.775, -4.729], [-1.539, 4.442, -4.726], [-3.082, 1.776, -4.727], [0.0, 1.776, -2.831], [-10.768, -0.888, -2.831], [-12.307, 1.776, -2.831], [-7.692, -0.888, -2.831], [-9.23, 1.776, -2.831], [-4.615, 4.441, -2.831], [-6.153, 1.776, -2.831], [-1.538, 4.441, -2.831], [-3.077, 1.776, -2.831], [-1.538, 0.888, -2.204], [-12.307, -1.776, -2.204], [0.0, 3.553, -2.204], [-9.23, -1.776, -2.204], [-10.768, 0.888, -2.204], [-6.153, 3.553, -2.204], [-7.692, 0.888, -2.204], [-3.077, 3.553, -2.204], [-4.615, 0.888, -2.204], [-1.538, 0.888, -0.317], [-12.307, -1.776, -0.317], [0.0, 3.553, -0.317], [-9.23, -1.776, -0.317], [-10.768, 0.888, -0.317], [-6.153, 3.553, -0.317], [-7.692, 0.888, -0.317], [-3.077, 3.553, -0.317], [-4.615, 0.888, -0.317], [-12.307, 0.0, 0.314], [-9.23, 0.0, 0.314], [-10.768, 2.664, 0.314], [-6.153, 0.0, 0.314], [-7.692, 2.664, 0.314], [-3.077, 0.0, 0.314], [-4.615, 2.664, 0.314], [0.0, 0.0, 0.314], [-1.538, 2.664, 0.314], [-12.307, 0.0, 2.206], [-9.23, 0.0, 2.206], [-10.768, 2.664, 2.206], [-6.153, 0.0, 2.206], [-7.692, 2.664, 2.206], [-3.077, 0.0, 2.206], [-4.615, 2.664, 2.206], [0.0, 0.0, 2.206], [-1.538, 2.664, 2.206], [-1.538, 0.888, 2.831], [-12.307, -1.776, 2.831], [0.0, 3.553, 2.831], [-9.23, -1.776, 2.831], [-10.768, 0.888, 2.831], [-6.153, 3.553, 2.831], [-7.692, 0.888, 2.831], [-3.077, 3.553, 2.831], [-4.615, 0.888, 2.831], [-1.539, 0.889, 4.72], [-12.308, -1.776, 4.721], [0.001, 3.554, 4.72], [-9.232, -1.774, 4.72], [-10.767, 0.889, 4.721], [-6.154, 3.553, 4.721], [-7.691, 0.889, 4.72], [-3.077, 3.554, 4.721], [-4.615, 0.888, 4.722], [-0.001, 1.778, 5.349], [-10.771, -0.888, 5.35], [-12.305, 1.776, 5.35], [-7.693, -0.887, 5.349], [-9.229, 1.778, 5.349], [-4.616, 4.44, 5.352], [-6.153, 1.777, 5.349], [-1.538, 4.442, 5.349], [-3.077, 1.778, 5.349], [-1.535, 4.446, 7.237], [-7.695, -0.884, 7.237], [-9.225, 1.781, 7.237], [-0.006, 1.781, 7.237], [-3.077, 1.778, 7.237], [-6.152, 1.778, 7.237], [-10.775, -0.889, 7.24], [-12.3, 1.775, 7.24], [-4.616, 4.436, 7.244], [-9.238, 0.004, 7.866], [-13.838, 2.669, 7.866], [-3.075, 0.002, 7.868], [-6.157, 0.002, 7.867], [-7.686, 2.67, 7.873], [-1.544, 2.671, 7.874], [-10.761, 2.664, 7.873], [-12.315, -0.002, 7.872], [-4.615, 2.657, 7.877], [-9.258, 0.008, 9.756], [-13.825, 2.672, 9.756], [-7.677, 2.676, 9.766], [-1.557, 2.675, 9.768], [-3.077, -0.001, 9.761], [-6.164, 0.0, 9.762], [-10.752, 2.658, 9.777], [-12.329, -0.008, 9.776], [-4.617, 2.642, 9.782], [-4.622, 4.426, 10.386], [-1.515, 4.453, 10.415], [-7.726, -0.876, 10.416], [-12.29, 1.772, 10.412], [-10.791, -0.893, 10.42], [-9.188, 1.772, 10.431], [-0.045, 1.772, 10.434], [-3.068, 1.762, 10.45], [-6.164, 1.766, 10.45], [-4.592, 2.941, 12.97], [-12.842, 0.298, 12.997], [-10.179, 2.972, 13.006], [-7.336, 0.389, 13.118], [-1.845, 0.397, 13.127], [-10.108, 0.318, 13.913], [-12.918, -2.352, 13.915], [-7.371, 3.03, 13.918], [-1.812, 3.034, 13.919], [-4.591, 0.308, 13.938], [-7.358, 3.003, 16.65], [-1.825, 3.003, 16.649], [-10.131, 0.335, 16.65], [-12.897, -2.33, 16.654], [-4.591, 0.336, 16.67], [-1.822, 0.34, 16.567], [-7.362, 0.339, 16.57], [-10.13, 3.0, 16.574], [-12.899, 0.335, 16.577], [-4.593, 3.001, 16.581], [-4.589, 3.001, 19.385], [-1.822, 0.336, 19.38], [-10.13, 3.0, 19.379], [-7.358, 0.334, 19.381], [-12.896, 0.335, 19.383], [-1.819, 3.002, 19.426], [-12.898, -2.328, 19.427], [-7.36, 2.999, 19.433], [-4.591, 0.338, 19.43], [-10.126, 0.337, 19.419]]}, "structure_relaxed_in_r2scan": {"lattice_angstrom": [[0.0, 5.329, 0.0], [-13.845, -2.664, 0.0], [-5.811, 0.65, 38.312]], "species": ["S", "S", "S", "S", "S", "Y", "Y", "Y", "Y", "Y", "S", "S", "S", "S", "S", "Y", "Y", "Y", "Y", "Y", "C", "C", "C", "C", "C", "C", "C", "C", "C", "Si", "Si", "Si", "Si", "Si", "Si", "Si", "Si", "Si", "C", "C", "C", "C", "C", "C", "C", "C", "C", "Si", "Si", "Si", "Si", "Si", "Si", "Si", "Si", "Si", "C", "C", "C", "C", "C", "C", "C", "C", "C", "Si", "Si", "Si", "Si", "Si", "Si", "Si", "Si", "Si", "C", "C", "C", "C", "C", "C", "C", "C", "C", "Si", "Si", "Si", "Si", "Si", "Si", "Si", "Si", "Si", "C", "C", "C", "C", "C", "C", "C", "C", "C", "Si", "Si", "Si", "Si", "Si", "Si", "Si", "Si", "Si", "C", "C", "C", "C", "C", "C", "C", "C", "C", "Si", "Si", "Si", "Si", "Si", "Si", "Si", "Si", "Si", "C", "C", "C", "C", "C", "C", "C", "C", "C", "Si", "Si", "Si", "Si", "Si", "Si", "Si", "Si", "Si", "C", "C", "C", "C", "C", "C", "C", "C", "C", "Si", "Si", "Si", "Si", "Si", "Si", "Si", "Si", "Si", "C", "C", "C", "C", "C", "C", "C", "C", "C", "Si", "Si", "Si", "Si", "Si", "Si", "Si", "Si", "Si", "Y", "Y", "Y", "Y", "Y", "S", "S", "S", "S", "S", "Y", "Y", "Y", "Y", "Y", "S", "S", "S", "S", "S", "Y", "Y", "Y", "Y", "Y", "S", "S", "S", "S", "S"], "cartesian_positions_angstrom": [[-12.624, -0.311, -16.28], [-4.316, 2.354, -16.278], [-7.086, -0.315, -16.265], [-9.855, 2.35, -16.272], [-1.548, 5.005, -16.267], [-12.621, 2.352, -16.121], [-4.319, -0.311, -16.113], [-9.853, -0.314, -16.099], [-7.088, 2.35, -16.105], [-1.548, 2.341, -16.057], [-12.624, 2.416, -13.496], [-4.317, -0.248, -13.492], [-9.804, -0.318, -13.474], [-7.138, 2.343, -13.476], [-1.546, 2.276, -13.455], [-1.547, 4.912, -12.384], [-9.913, 2.346, -12.347], [-7.032, -0.323, -12.351], [-12.52, -0.187, -12.184], [-4.417, 2.479, -12.18], [-6.126, 3.578, -10.469], [-10.798, 0.914, -10.468], [-0.024, 3.556, -10.449], [-3.054, 3.557, -10.45], [-12.284, -1.733, -10.402], [-4.637, 0.932, -10.4], [-9.199, 3.505, -10.386], [-7.723, 0.839, -10.384], [-1.538, 0.818, -10.346], [-4.601, -0.842, -9.818], [-12.322, 1.822, -9.818], [-10.731, -0.876, -9.805], [-6.193, 1.787, -9.804], [-3.039, 1.753, -9.77], [-0.039, 1.752, -9.77], [-9.218, 1.725, -9.726], [-7.704, -0.94, -9.725], [-1.539, 4.388, -9.69], [-4.609, -0.881, -7.891], [-12.313, 1.784, -7.892], [-10.757, -0.878, -7.882], [-6.166, 1.786, -7.882], [-3.077, 1.78, -7.865], [0.001, 1.779, -7.865], [-9.238, 1.765, -7.846], [-7.684, -0.899, -7.845], [-1.539, 4.423, -7.825], [-12.301, 0.008, -7.262], [-4.621, 2.673, -7.262], [-6.144, 0.006, -7.256], [-10.778, 2.67, -7.256], [-3.084, -0.0, -7.241], [-13.839, -2.665, -7.241], [-9.23, -0.008, -7.23], [-7.692, 2.656, -7.23], [-1.538, 2.651, -7.222], [-12.305, 0.003, -5.351], [-9.228, -0.003, -5.335], [-10.771, 2.667, -5.348], [-6.151, 0.002, -5.348], [-7.694, 2.662, -5.335], [-3.078, 0.001, -5.341], [-4.617, 2.667, -5.351], [0.001, 0.0, -5.341], [-1.538, 2.659, -5.33], [0.004, 1.776, -4.724], [-10.77, -0.888, -4.726], [-12.306, 1.776, -4.727], [-7.689, -0.888, -4.725], [-9.233, 1.776, -4.725], [-4.616, 4.441, -4.727], [-6.152, 1.776, -4.726], [-1.538, 4.441, -4.725], [-3.081, 1.776, -4.724], [0.0, 1.776, -2.831], [-10.768, -0.888, -2.831], [-12.307, 1.776, -2.831], [-7.692, -0.888, -2.831], [-9.23, 1.776, -2.831], [-4.615, 4.441, -2.831], [-6.153, 1.776, -2.831], [-1.538, 4.441, -2.831], [-3.077, 1.776, -2.831], [-1.538, 0.888, -2.204], [-12.307, -1.776, -2.204], [0.0, 3.553, -2.204], [-9.23, -1.776, -2.204], [-10.768, 0.888, -2.204], [-6.153, 3.553, -2.204], [-7.692, 0.888, -2.204], [-3.077, 3.553, -2.204], [-4.615, 0.888, -2.204], [-1.538, 0.888, -0.317], [-12.307, -1.776, -0.317], [0.0, 3.553, -0.317], [-9.23, -1.776, -0.317], [-10.768, 0.888, -0.317], [-6.153, 3.553, -0.317], [-7.692, 0.888, -0.317], [-3.077, 3.553, -0.317], [-4.615, 0.888, -0.317], [-12.307, 0.0, 0.314], [-9.23, 0.0, 0.314], [-10.768, 2.664, 0.314], [-6.153, 0.0, 0.314], [-7.692, 2.664, 0.314], [-3.077, 0.0, 0.314], [-4.615, 2.664, 0.314], [0.0, 0.0, 0.314], [-1.538, 2.664, 0.314], [-12.307, 0.0, 2.206], [-9.23, 0.0, 2.206], [-10.768, 2.664, 2.206], [-6.153, 0.0, 2.206], [-7.692, 2.664, 2.206], [-3.077, 0.0, 2.206], [-4.615, 2.664, 2.206], [0.0, 0.0, 2.206], [-1.538, 2.664, 2.206], [-1.538, 0.888, 2.831], [-12.307, -1.776, 2.831], [0.0, 3.553, 2.831], [-9.23, -1.776, 2.831], [-10.768, 0.888, 2.831], [-6.153, 3.553, 2.831], [-7.692, 0.888, 2.831], [-3.077, 3.553, 2.831], [-4.615, 0.888, 2.831], [-1.54, 0.891, 4.726], [-12.309, -1.777, 4.727], [0.002, 3.556, 4.726], [-9.232, -1.773, 4.726], [-10.766, 0.887, 4.727], [-6.154, 3.552, 4.727], [-7.689, 0.891, 4.726], [-3.076, 3.552, 4.727], [-4.615, 0.886, 4.728], [-0.0, 1.78, 5.346], [-10.774, -0.89, 5.349], [-12.301, 1.775, 5.349], [-7.693, -0.885, 5.345], [-9.229, 1.78, 5.346], [-4.615, 4.437, 5.348], [-6.149, 1.776, 5.349], [-1.537, 4.444, 5.345], [-3.08, 1.777, 5.348], [-1.533, 4.447, 7.235], [-7.696, -0.882, 7.235], [-9.223, 1.784, 7.236], [-0.005, 1.783, 7.238], [-3.081, 1.777, 7.25], [-6.146, 1.777, 7.251], [-10.78, -0.889, 7.252], [-12.294, 1.776, 7.253], [-4.615, 4.434, 7.253], [-9.239, 0.008, 7.86], [-13.836, 2.671, 7.861], [-3.067, -0.001, 7.864], [-6.162, -0.001, 7.865], [-7.685, 2.674, 7.87], [-1.543, 2.674, 7.872], [-10.75, 2.664, 7.875], [-12.322, -0.0, 7.876], [-4.613, 2.656, 7.879], [-9.256, 0.002, 9.734], [-13.818, 2.666, 9.736], [-7.67, 2.674, 9.744], [-1.555, 2.675, 9.747], [-3.059, -0.009, 9.771], [-6.171, -0.01, 9.775], [-10.729, 2.658, 9.815], [-12.343, -0.007, 9.817], [-4.613, 2.638, 9.845], [-4.614, 4.453, 10.277], [-1.485, 4.435, 10.469], [-7.751, -0.896, 10.466], [-12.289, 1.794, 10.38], [-10.782, -0.872, 10.386], [-9.145, 1.742, 10.436], [-0.081, 1.742, 10.437], [-3.03, 1.751, 10.452], [-6.194, 1.753, 10.452], [-4.596, 2.868, 12.766], [-12.854, 0.306, 12.831], [-10.171, 2.981, 12.84], [-7.396, 0.406, 13.057], [-1.791, 0.408, 13.067], [-10.142, 0.321, 13.77], [-12.887, -2.352, 13.768], [-7.362, 3.043, 13.811], [-1.825, 3.043, 13.814], [-4.594, 0.239, 13.721], [-7.359, 3.009, 16.508], [-1.822, 3.011, 16.51], [-10.13, 0.338, 16.507], [-12.898, -2.33, 16.504], [-4.592, 0.321, 16.495], [-1.822, 0.345, 16.387], [-7.359, 0.344, 16.388], [-10.129, 3.001, 16.414], [-12.898, 0.335, 16.415], [-4.592, 2.987, 16.419], [-4.589, 3.003, 19.227], [-1.826, 0.333, 19.222], [-10.131, 3.002, 19.228], [-7.358, 0.332, 19.222], [-12.894, 0.339, 19.23], [-1.82, 2.999, 19.328], [-12.899, -2.326, 19.322], [-7.36, 2.997, 19.334], [-4.592, 0.338, 19.312], [-10.128, 0.337, 19.32]]}}, {"contact_face": "(111)", "contact_strains_percent": [4.2, 4.2], "area_angstrom2": 57.4, "formula": "C63S20Si63Y19", "electron_barrier_eV": 0.71, "hole_barrier_eV": 2.2, "interface_energy_J_per_m2": 1.73, "rough_electron_barrier_at_the_opposite_face_eV": 2.53, "k_mesh": [4, 4, 1], "largest_force_eV_per_angstrom": 0.075, "relaxation_settled": true, "thickest_mixed_layer_angstrom": 0.0, "contact_atoms": 39, "contact_atoms_over_3.6_angstrom_from_the_semiconductors": 28, "structure_from_the_learned_potential": {"lattice_angstrom": [[-1.538, 7.993, 0.0], [-6.153, -5.329, 0.0], [-1.799, -0.87, 38.72]], "species": ["Y", "Y", "Y", "Y", "S", "S", "S", "S", "Y", "Y", "Y", "C", "C", "C", "C", "C", "C", "C", "Si", "Si", "Si", "Si", "Si", "Si", "Si", "C", "C", "C", "C", "C", "C", "C", "Si", "Si", "Si", "Si", "Si", "Si", "Si", "C", "C", "C", "C", "C", "C", "C", "Si", "Si", "Si", "Si", "Si", "Si", "Si", "C", "C", "C", "C", "C", "C", "C", "Si", "Si", "Si", "Si", "Si", "Si", "Si", "C", "C", "C", "C", "C", "C", "C", "Si", "Si", "Si", "Si", "Si", "Si", "Si", "C", "C", "C", "C", "C", "C", "C", "Si", "Si", "Si", "Si", "Si", "Si", "Si", "C", "C", "C", "C", "C", "C", "C", "Si", "Si", "Si", "Si", "Si", "Si", "Si", "C", "C", "C", "C", "C", "C", "C", "Si", "Si", "Si", "Si", "Si", "Si", "Si", "C", "Si", "C", "C", "C", "C", "C", "C", "Si", "Si", "Si", "Si", "Si", "Si", "S", "S", "S", "S", "Y", "Y", "Y", "Y", "S", "S", "S", "S", "Y", "Y", "Y", "Y", "S", "S", "S", "S", "Y", "Y", "Y", "Y", "S", "S", "S", "S"], "cartesian_positions_angstrom": [[-3.118, 2.718, -15.634], [-2.321, -1.381, -15.63], [-5.323, -3.965, -15.632], [-6.15, 0.009, -15.608], [-4.642, -1.749, -14.095], [-5.382, 2.2, -14.098], [-2.276, 4.912, -14.093], [-1.536, 0.901, -14.064], [-7.357, 2.411, -12.109], [-1.485, 3.091, -12.11], [-3.463, -0.157, -12.106], [-1.541, 0.888, -10.553], [-3.114, -1.742, -10.411], [-3.03, 3.565, -10.412], [-6.168, 3.504, -10.412], [-4.606, 0.854, -10.353], [-1.516, 6.243, -10.352], [-6.19, -1.77, -10.352], [-4.618, 4.44, -9.943], [-1.561, -0.909, -9.796], [-3.085, 1.804, -9.796], [-6.129, -3.56, -9.796], [-6.097, 1.752, -9.712], [-4.666, -0.928, -9.712], [-1.549, 4.502, -9.71], [-4.616, 4.441, -7.93], [-3.064, 1.774, -7.883], [-6.164, -3.565, -7.883], [-1.546, -0.875, -7.883], [-6.145, 1.772, -7.829], [-4.625, -0.896, -7.828], [-1.542, 4.45, -7.828], [-4.603, 2.683, -7.257], [-3.102, 5.331, -7.257], [-4.607, -2.687, -7.257], [-1.536, 2.663, -7.244], [-0.004, -0.004, -7.245], [-3.08, 0.003, -7.245], [-6.155, -0.001, -7.206], [-4.616, -2.673, -5.35], [-6.155, -0.0, -5.322], [-3.078, 0.002, -5.344], [-4.61, 2.668, -5.35], [-0.003, -0.002, -5.344], [-1.537, 2.663, -5.344], [-3.085, 5.332, -5.349], [-6.154, -3.555, -4.726], [-1.545, 4.441, -4.725], [-4.614, -0.894, -4.725], [-6.151, 1.78, -4.725], [-1.541, -0.888, -4.726], [-3.076, 1.777, -4.726], [-4.616, 4.44, -4.726], [-6.153, -3.553, -2.831], [-1.538, 4.441, -2.831], [-4.615, -0.888, -2.831], [-6.153, 1.776, -2.831], [-1.538, -0.888, -2.831], [-3.077, 1.776, -2.831], [-4.615, 4.441, -2.831], [-1.538, 0.888, -2.204], [-3.077, 3.553, -2.204], [-6.153, -1.776, -2.204], [-1.538, 6.217, -2.204], [-3.077, -1.776, -2.204], [-4.615, 0.888, -2.204], [-6.153, 3.553, -2.204], [-1.538, 0.888, -0.317], [-3.077, 3.553, -0.317], [-6.153, -1.776, -0.317], [-1.538, 6.217, -0.317], [-3.077, -1.776, -0.317], [-4.615, 0.888, -0.317], [-6.153, 3.553, -0.317], [-4.615, -2.664, 0.314], [-6.153, 0.0, 0.314], [-3.077, 0.0, 0.314], [-4.615, 2.664, 0.314], [0.0, 0.0, 0.314], [-1.538, 2.664, 0.314], [-3.077, 5.329, 0.314], [-4.615, -2.664, 2.206], [-6.153, 0.0, 2.206], [-3.077, 0.0, 2.206], [-4.615, 2.664, 2.206], [0.0, 0.0, 2.206], [-1.538, 2.664, 2.206], [-3.077, 5.329, 2.206], [-1.538, 0.888, 2.831], [-3.077, 3.553, 2.831], [-6.153, -1.776, 2.831], [-1.538, 6.217, 2.831], [-3.077, -1.776, 2.831], [-4.615, 0.888, 2.831], [-6.153, 3.553, 2.831], [-1.537, 0.89, 4.731], [-3.078, 3.549, 4.725], [-6.15, -1.775, 4.726], [-1.539, 6.218, 4.726], [-3.075, -1.776, 4.725], [-4.613, 0.889, 4.727], [-6.154, 3.554, 4.72], [-6.149, -3.551, 5.345], [-1.54, 4.438, 5.338], [-4.611, -0.887, 5.345], [-6.152, 1.781, 5.341], [-1.54, -0.887, 5.347], [-3.076, 1.775, 5.352], [-4.618, 4.439, 5.342], [-1.543, 4.435, 7.225], [-6.15, 1.786, 7.232], [-4.611, -0.884, 7.249], [-1.545, -0.89, 7.254], [-6.142, -3.552, 7.249], [-3.074, 1.775, 7.262], [-4.62, 4.439, 7.235], [-3.083, 5.309, 7.857], [-4.599, -2.658, 7.869], [-4.619, 2.674, 7.876], [-6.168, 0.009, 7.841], [-1.526, 2.67, 7.859], [-3.08, 0.001, 7.876], [-1.536, 7.986, 7.855], [-3.093, 5.296, 9.736], [-4.596, 4.449, 10.543], [-6.192, 0.024, 9.705], [-4.604, 2.684, 9.781], [-4.598, -2.638, 9.797], [-1.507, 2.658, 9.77], [-1.548, 7.978, 9.768], [-3.088, -0.001, 9.864], [-6.112, -3.571, 10.309], [-4.701, -0.84, 10.342], [-3.05, 1.814, 10.348], [-1.532, -0.955, 10.326], [-1.545, 4.454, 10.447], [-6.152, 1.774, 10.442], [-5.706, -3.733, 12.496], [-5.17, -0.433, 12.522], [-1.459, -1.369, 12.526], [-2.864, 2.004, 12.561], [-5.438, 2.196, 13.197], [-1.628, 4.332, 13.346], [-3.762, -2.261, 13.691], [-1.211, 0.592, 14.23], [-4.038, 3.974, 15.317], [-7.161, 1.376, 15.355], [-6.413, -2.519, 15.499], [-3.403, -0.058, 15.567], [-2.592, 2.268, 17.056], [-5.67, -0.38, 17.054], [-3.308, 6.204, 17.029], [-6.387, 3.598, 16.984], [-1.794, 4.466, 18.528], [-4.882, 1.82, 18.512], [-1.02, 0.476, 18.499], [-4.105, -2.184, 18.504], [-3.33, 0.038, 20.033], [-6.416, -2.636, 20.036], [-4.101, 4.026, 20.024], [-7.181, 1.366, 20.028], [-2.57, 2.243, 21.608], [-5.631, -0.412, 21.606], [-3.341, 6.257, 21.604], [-6.412, 3.585, 21.57]]}, "structure_relaxed_in_r2scan": {"lattice_angstrom": [[-1.538, 7.993, 0.0], [-6.153, -5.329, 0.0], [-1.787, -0.844, 38.753]], "species": ["Y", "Y", "Y", "Y", "S", "S", "S", "S", "Y", "Y", "Y", "C", "C", "C", "C", "C", "C", "C", "Si", "Si", "Si", "Si", "Si", "Si", "Si", "C", "C", "C", "C", "C", "C", "C", "Si", "Si", "Si", "Si", "Si", "Si", "Si", "C", "C", "C", "C", "C", "C", "C", "Si", "Si", "Si", "Si", "Si", "Si", "Si", "C", "C", "C", "C", "C", "C", "C", "Si", "Si", "Si", "Si", "Si", "Si", "Si", "C", "C", "C", "C", "C", "C", "C", "Si", "Si", "Si", "Si", "Si", "Si", "Si", "C", "C", "C", "C", "C", "C", "C", "Si", "Si", "Si", "Si", "Si", "Si", "Si", "C", "C", "C", "C", "C", "C", "C", "Si", "Si", "Si", "Si", "Si", "Si", "Si", "C", "C", "C", "C", "C", "C", "C", "Si", "Si", "Si", "Si", "Si", "Si", "Si", "C", "Si", "C", "C", "C", "C", "C", "C", "Si", "Si", "Si", "Si", "Si", "Si", "S", "S", "S", "S", "Y", "Y", "Y", "Y", "S", "S", "S", "S", "Y", "Y", "Y", "Y", "S", "S", "S", "S", "Y", "Y", "Y", "Y", "S", "S", "S", "S"], "cartesian_positions_angstrom": [[-3.12, 2.698, -15.657], [-2.317, -1.383, -15.654], [-5.332, -3.964, -15.622], [-6.142, 0.01, -15.612], [-4.617, -1.74, -14.156], [-5.405, 2.203, -14.152], [-2.262, 4.88, -14.164], [-1.535, 0.887, -14.121], [-7.375, 2.445, -12.057], [-1.509, 3.055, -12.058], [-3.425, -0.162, -12.053], [-1.539, 0.89, -10.573], [-3.108, -1.747, -10.404], [-3.038, 3.567, -10.404], [-6.163, 3.514, -10.404], [-4.609, 0.861, -10.36], [-1.517, 6.238, -10.361], [-6.182, -1.766, -10.362], [-4.616, 4.442, -9.92], [-1.555, -0.916, -9.784], [-3.095, 1.807, -9.784], [-6.12, -3.55, -9.786], [-6.096, 1.751, -9.708], [-4.667, -0.923, -9.708], [-1.545, 4.505, -9.708], [-4.616, 4.442, -7.926], [-3.062, 1.772, -7.879], [-6.166, -3.561, -7.88], [-1.541, -0.871, -7.879], [-6.144, 1.773, -7.831], [-4.624, -0.894, -7.831], [-1.54, 4.452, -7.831], [-4.603, 2.683, -7.259], [-3.098, 5.331, -7.259], [-4.606, -2.683, -7.259], [-1.537, 2.666, -7.244], [-0.001, -0.001, -7.244], [-3.078, 0.002, -7.244], [-6.153, 0.001, -7.21], [-4.616, -2.672, -5.348], [-6.153, 0.001, -5.322], [-3.077, 0.002, -5.342], [-4.608, 2.668, -5.349], [-0.001, -0.0, -5.342], [-1.537, 2.664, -5.342], [-3.083, 5.334, -5.349], [-6.153, -3.554, -4.727], [-1.543, 4.442, -4.726], [-4.613, -0.892, -4.726], [-6.15, 1.781, -4.726], [-1.54, -0.887, -4.727], [-3.076, 1.778, -4.727], [-4.615, 4.441, -4.728], [-6.153, -3.553, -2.831], [-1.538, 4.441, -2.831], [-4.615, -0.888, -2.831], [-6.153, 1.776, -2.831], [-1.538, -0.888, -2.831], [-3.077, 1.776, -2.831], [-4.615, 4.441, -2.831], [-1.538, 0.888, -2.204], [-3.077, 3.553, -2.204], [-6.153, -1.776, -2.204], [-1.538, 6.217, -2.204], [-3.077, -1.776, -2.204], [-4.615, 0.888, -2.204], [-6.153, 3.553, -2.204], [-1.538, 0.888, -0.317], [-3.077, 3.553, -0.317], [-6.153, -1.776, -0.317], [-1.538, 6.217, -0.317], [-3.077, -1.776, -0.317], [-4.615, 0.888, -0.317], [-6.153, 3.553, -0.317], [-4.615, -2.664, 0.314], [-6.153, 0.0, 0.314], [-3.077, 0.0, 0.314], [-4.615, 2.664, 0.314], [0.0, 0.0, 0.314], [-1.538, 2.664, 0.314], [-3.077, 5.329, 0.314], [-4.615, -2.664, 2.206], [-6.153, 0.0, 2.206], [-3.077, 0.0, 2.206], [-4.615, 2.664, 2.206], [0.0, 0.0, 2.206], [-1.538, 2.664, 2.206], [-3.077, 5.329, 2.206], [-1.538, 0.888, 2.831], [-3.077, 3.553, 2.831], [-6.153, -1.776, 2.831], [-1.538, 6.217, 2.831], [-3.077, -1.776, 2.831], [-4.615, 0.888, 2.831], [-6.153, 3.553, 2.831], [-1.538, 0.888, 4.731], [-3.08, 3.55, 4.727], [-6.153, -1.776, 4.728], [-1.54, 6.218, 4.729], [-3.078, -1.778, 4.727], [-4.615, 0.889, 4.729], [-6.154, 3.554, 4.721], [-6.149, -3.552, 5.347], [-1.542, 4.438, 5.342], [-4.613, -0.888, 5.348], [-6.154, 1.781, 5.345], [-1.542, -0.889, 5.348], [-3.077, 1.775, 5.352], [-4.619, 4.438, 5.346], [-1.546, 4.435, 7.227], [-6.154, 1.785, 7.236], [-4.617, -0.884, 7.25], [-1.547, -0.893, 7.251], [-6.143, -3.552, 7.249], [-3.074, 1.775, 7.258], [-4.623, 4.437, 7.24], [-3.086, 5.309, 7.867], [-4.602, -2.659, 7.877], [-4.617, 2.671, 7.885], [-6.175, 0.01, 7.852], [-1.526, 2.668, 7.866], [-3.082, 0.0, 7.875], [-1.541, 7.985, 7.86], [-3.092, 5.301, 9.744], [-4.598, 4.444, 10.541], [-6.197, 0.021, 9.711], [-4.601, 2.674, 9.792], [-4.606, -2.644, 9.807], [-1.509, 2.656, 9.773], [-1.557, 7.979, 9.766], [-3.093, -0.004, 9.85], [-6.124, -3.577, 10.309], [-4.708, -0.841, 10.325], [-3.048, 1.805, 10.344], [-1.54, -0.949, 10.317], [-1.547, 4.448, 10.48], [-6.162, 1.772, 10.465], [-5.665, -3.782, 12.484], [-5.188, -0.428, 12.508], [-1.498, -1.37, 12.514], [-2.841, 2.012, 12.558], [-5.425, 2.196, 13.199], [-1.657, 4.355, 13.381], [-3.789, -2.26, 13.715], [-1.186, 0.584, 14.227], [-4.013, 3.973, 15.308], [-7.147, 1.354, 15.356], [-6.426, -2.508, 15.487], [-3.383, -0.071, 15.561], [-2.606, 2.302, 17.042], [-5.658, -0.372, 17.029], [-3.303, 6.191, 17.031], [-6.344, 3.62, 16.957], [-1.775, 4.467, 18.528], [-4.879, 1.827, 18.512], [-1.007, 0.473, 18.467], [-4.099, -2.19, 18.504], [-3.328, 0.032, 19.995], [-6.413, -2.635, 20.039], [-4.09, 4.028, 19.983], [-7.169, 1.363, 20.031], [-2.558, 2.251, 21.59], [-5.617, -0.399, 21.589], [-3.329, 6.28, 21.59], [-6.407, 3.603, 21.559]]}}], "notes_on_the_results": {"notes": ["the search could add or remove atoms at the chemical potentials given, as if from a reservoir, and the interface energy includes what that gained; had the two crystals been their only source, with pure elements left over, the same cells would give 1.75 J/m², or less if those elements reacted in turn"]}, "run_times": ["structure search with the learned potential PET-MAD, 3 runs (165 to 212 atoms): 806 to 1,018 s each on 16 vCPUs (AMD EPYC).", "r²SCAN relaxation in our DFT code, 2 runs (165 to 212 atoms): 151 to 809 s each on 16 vCPUs (Intel Xeon).", "r²SCAN single point in our DFT code (212 atoms): 641 s on 16 vCPUs (Intel Xeon).", "r²SCAN single point in our DFT code (165 atoms): 233 s on 16 vCPUs (Intel Xeon)."]}